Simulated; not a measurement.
{"formula": "Ca2LaNi", "space_group": "Cmcm", "property": "magnetic ground state among collinear orders", "method": {"name": "r²SCAN", "program": "dft", "known_error": "On metals with no moment on V to Ni or in an f shell in our tests, it told rightly whether a magnet has a net moment or is an antiferromagnet in 4 of 7, gave moments to 7 of 18 that have no magnetic order, and made weak magnets' moments several times too large. Its competing phases and elements may have used any of our builds. Put on one zero, their energies agreed within 0.13 meV per atom in nine of ten, but about one magnetic run in fifty ended in another state."}, "notes": ["The moments are spins alone, and a site's is that within a sphere whose radius is about 0.4 of its atom's shortest bond.", "The polarisation is averaged over about 0.1 eV."], "caution": "Some of these results are doubtful; see the notes after them.", "values": {"magnetic_order": "ferromagnetic", "kind_of_order_is_decided_in_this_method": false, "net_moment_μB_per_formula_unit": 0.46, "magnetisation_T": 0.043, "site_moments_μB": {"La": 0.05}, "spin_polarisation_at_fermi_level_percent": 15, "list_of_orders": [{"order": "parallel spins", "energy_meV_per_magnetic_atom": -6.2}, {"order": "no moments", "energy_meV_per_magnetic_atom": 0}]}, "structure": {"cell": {"a": 3.824, "b": 12.923, "c": 10.165}, "sites": [["Ca", "8f", 0, 0.1442, 0.0733], ["La", "4c", 0, 0.4042, 0.25], ["Ni", "4c", 0, 0.7652, 0.25]], "relaxed_in": "r²SCAN", "starting_structure": "a calculated one from the Alexandria database"}, "ground_state": {"method": "r²SCAN", "program": "dft", "energy_above_hull_meV_per_atom": 53}, "notes_on_the_results": {"notes": ["By their coarse meshes of k-points, the list's energies can be several meV off.", "The magnetic order is undecided, since a rougher run with opposed spins, which are slight within the atomic spheres, ended near or below parallel spins and wasn't followed up. The values are for the lowest of the other states. DFT often gives a metal weak moments that the real one lacks, so this one's may not be real.", "No state is clearly lower than this one, of those found from seven collinear starts. The list's distances and energies, per La, are from rougher runs with fewer k-points, on the structure relaxed from parallel spins. With the full k-points, and relaxed only where that promised a gain, the best other state lies 5.3 meV per La higher. Most of the moment lies outside the spheres of the atoms that count as magnetic, so these energies aren't couplings between those atoms' spins. One rougher run, whose opposed spins are slight within the atomic spheres, ended 0.3 meV per La below parallel spins, and isn't counted among the other states. So parallel spins may lead by less or not at all."]}}